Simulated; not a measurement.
{"formula": "NaTaN2", "space_group": "R-3m", "property": "Bader charges", "method": {"name": "r²SCAN, with Bader's analysis of the density", "program": "our DFT code", "known_error": "In our tests on over 100 crystals, our DFT code's and VASP's mean charges of an element differed by 0.01 e in the median, and by about 0.3 e at most, in perchlorates, where our DFT code's match a calculation with all the electrons."}, "notes": ["A Bader charge is not an oxidation state: in a salt it's usually smaller, and in an alloy it also counts how the atoms share the space.", "Our own script averages the atoms' charges, and gives any maximum of the density on a bond between two like atoms of a non-metal or metalloid to those atoms.", "The values leave out spin–orbit coupling.", "The remaining notes are on the crystal's structure and ground state.", "The gap in r²SCAN is typically 20 to 30% too narrow, by our tests."], "caution": "The crystal's structure or ground state is in some doubt; see the notes after the results.", "structure": {"cell": {"a": 3.121, "c": 16.905}, "sites": [["Na", "3a", 0, 0, 0], ["Ta", "3b", 0, 0, 0.5], ["N", "6c", 0, 0, 0.231]], "relaxed_in": "r²SCAN", "starting_structure": "a calculated one from the Materials Project"}, "values": {"mean_charges_e": {"Na": 0.85, "Ta": 2.61, "N": -1.73}, "mean_basin_volumes_Å3": {"Na": 7.9, "Ta": 9.8, "N": 14.9}}, "ground_state": {"method": "r²SCAN", "program": "our DFT code", "energy_above_hull_meV_per_atom": 0, "magnetic_order": "none"}, "notes_on_the_results": {"notes": ["The remaining notes are on the crystal's structure and ground state.", "Learned potentials relaxed some other structures of this formula and put them higher, and DFT didn't calculate them, so one may still be lower."]}, "run_times": {"this_property": ["Our DFT code, r²SCAN single point with Bader charges (4 atoms, 864 k-points): 6 s on 4 vCPUs (AMD EPYC)."]}}